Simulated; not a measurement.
{"formula": "Ba2HfSe2S2", "space_group": "I4/mmm", "property": "point defect", "of": {"defect": "Hf on Ba's site"}, "method": {"name": "HSE06 supercell at one k-point, with the atoms held where r²SCAN+rVV10 left them after a search in PBEsol, and corrected for its size", "program": "VASP 6.6.1, with our DFT code for the band gap and the permittivities, and pydefect 0.10.1 for the correction"}, "notes": ["Charges from +3 to 0 were calculated, in a supercell of 56 atoms whose images lie 9.9 Å apart. There, at one mean-value k-point, away from Γ, VASP relaxed 15 defect structures with PBEsol, and then, with r²SCAN+rVV10, the best at each charge that the defect held. A relaxation stops, often at its first step in the second functional, once it is predicted to gain under 4 meV more in the first or 8 meV in the second, and that gain is counted. One that runs out of steps may have up to 50 meV left. The size correction (after Kumagai and Oba) uses a static permittivity of 17 to 30 by axis.", "Only the nearest neighbours are listed, so longer bonds may be left out.", "A shallow level's depth isn't the hybrid's own, since the model takes its mass and permittivity from the study in r²SCAN.", "The remaining notes are on the crystal's structure and ground state.", "With spin–orbit coupling a gap in r²SCAN+rVV10 is usually too narrow, so it needn't be nearer the real one than the gap without."], "caution": "Some of these results are doubtful; see the notes after them.", "values": {"host_band_gap_eV": 1.41, "stable_charges": [2, 1, 0], "further_charges_may_be_stable": true, "transition_levels": [{"charges": "+2/+1", "above_valence_band_eV": 1.38, "below_conduction_band_eV": 0.03, "kind": "shallow donor"}, {"charges": "+1/0", "above_valence_band_eV": 1.41, "below_conduction_band_eV": 0.0, "kind": "shallow donor"}]}, "structure": {"cell": {"a": 4.939, "c": 16.352}, "sites": [["Ba", "4e", 0, 0, 0.3611], ["Hf", "2a", 0, 0, 0], ["Se", "4e", 0, 0, 0.1644], ["S", "4c", 0, 0.5, 0]], "relaxed_in": "r²SCAN+rVV10", "starting_structure": "a calculated one from the Alexandria database"}, "ground_state": {"method": "r²SCAN+rVV10", "program": "our DFT code", "energy_above_hull_meV_per_atom": 0, "magnetic_order": "none"}, "notes_on_the_results": {"notes": ["VASP then ran HSE06 on three of the defect's structures and on the perfect cell, with the atoms held. Those are the states that were stable in r²SCAN or might become so, with any other spin that lay lowest in PBEsol but that neither of the two could hold, and the hybrid hasn't tested any other charge. The valence-band top is the perfect cell's highest level, moved by r²SCAN's step from its k-point to the true top, and the gap of 1.4 eV is HSE06's by our DFT code. These values leave out spin–orbit coupling, which narrows the ground state's gap by 0.11 eV.", "As the Fermi level rises through the gap, the defect's charge goes from +2 to +1, then 0. (+2/+1) is shallow: no deeper state of its electron was found, and a hydrogen-like model with a calculated band mass of 0.28 free-electron masses binds it by roughly 0.025 eV. (+1/0) is shallow: no deeper state of its electron was found, and a hydrogen-like model with a calculated band mass of 0.28 free-electron masses binds it by under 0.01 eV. No negative state was found to be stable in the gap.", "Counting from the valence-band top, the study from r²SCAN+rVV10's energies, in the same gap, has (+2/+1) shallow, about 0.025 eV from the conduction-band bottom by a hydrogen-like model; (+1/0) shallow, under 0.01 eV from the conduction-band bottom by a hydrogen-like model.", "At a charge of +2, it has 3 Se at 2.52 to 2.68 Å and 3 S at 2.70 to 2.80 Å, where Ba had 5 Se at 3.22 to 3.52 Å and 4 S at 3.36 Å (of which 2 Se are now 4.62 Å away and 1 S is now 4.39 Å away), and lies 1.0 Å off the site, and one Se atom has moved 1.0 Å towards the defect's site.", "In HSE06 some of the charge is in a band at a charge of +1, so that state is left out.", "Where Hf has a partly filled d or f shell, its levels are less sure, since its structures and spins come from semilocal functionals, and a hybrid too can misplace such a shell. No run was made at a negative charge, since the search stops where PBEsol shows no level of the defect's own for more electrons, so such a state isn't ruled out.", "These further numbers aren't settled. A state at a charge of +1 isn't counted, since some of the charge is in a band. If it is counted, then by HSE06's own states, at +3, +2 and +1, (+2/+1) lies 0.74 eV inside the conduction band. The energy of so spread an electron depends on the cell. At its one k-point, the perfect crystal's lowest empty level lies 0.73 eV above the conduction-band bottom, and the electron gains up to 0.08 eV by exchange with itself.", "The remaining notes are on the crystal's structure and ground state.", "At its size, the gap in r²SCAN+rVV10 is typically 20 to 40% too narrow, by our tests, and can be under half the real one."], "on_the_method": {"known_error": "This sort of defect wasn't checked systematically, but donors' levels deeper than 0.1 eV were 0.3 eV from measured ones on average, and anion vacancies' 0.5 eV."}}, "run_times": {"this_property": ["Our DFT code, r²SCAN single point, 2 runs (7 atoms): 9 s (75 k-points) and 11 s (243 k-points) on 4 vCPUs (AMD EPYC).", "Our DFT code, r²SCAN single point with band energies, 2 runs (7 atoms, 147 k-points): 10 s (bands at 7 k-points) and 16 s (bands at 65 k-points) on 4 vCPUs (AMD EPYC).", "Our DFT code, HSE06 single point with band energies (7 atoms, 72 k-points, bands at 1 k-point): 33 s on 16 vCPUs (AMD EPYC).", "Our DFT code, r²SCAN single point with band energies (7 atoms, 147 k-points, bands at 4 k-points): 15 s on 4 vCPUs (Intel Xeon).", "Our DFT code, r²SCAN DFPT Γ-point phonons, permittivity and Born charges with their ground state (7 atoms, 147 k-points, further k-points of its own for the field's response): 24 s on 16 vCPUs (AMD EPYC).", "pydefect, finite-size charge corrections, 17 runs: 2 to 4 s each on 4 vCPUs, summing to 42 s.", "Its runs, timed or not, include those on the perfect crystal, and the semilocal search for the defect's structures."]}}